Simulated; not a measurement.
{"formula": "Fr2AmO3", "space_group": "Cmc2_1", "property": "magnetic ground state among collinear orders", "method": {"name": "r²SCAN", "program": "dft", "known_error": "On compounds of Ce, Yb and the actinides in our tests, it told rightly whether a magnet has a net moment or is an antiferromagnet in 29 of 41, and gave moments to 30 of 43 that have no magnetic order."}, "notes": ["The moments are spins alone, and a site's is that within a sphere whose radius is about 0.4 of its atom's shortest bond.", "A label such as O1 counts that element's sites, in the structure's order.", "The values with spin–orbit coupling rest on a further run, with no atom moved and the spins started along c. All the others leave it out.", "Nearly all the compounds of Am and Fr from which the hull is built are copies of like elements' compounds, so a missing competing phase is likelier than usual.", "A partly filled 5f shell has several states in r²SCAN, and a calculation can end in one that is up to 0.1 eV per atom above the lowest, with another gap and another ranking of the magnetic orders. In our tests against measurement, r²SCAN bound trivalent americium too weakly, by about 0.8 eV for each Am atom, and tetravalent by 0.4. So it can make americium divalent where it really isn't.", "The moments on americium are the spins alone, without the orbital moment. In trivalent americium, the usual kind, the orbital moment cancels the spin, so americium may really have no moment.", "r²SCAN puts the filled 5f levels of americium too high and the empty ones too low, so the real gap may be much wider than r²SCAN's, as it was by 1.5 to 2 eV in our tests of three dioxides.", "The ground state's two gaps alone don't show whether spin–orbit coupling has inverted the bands.", "With spin–orbit coupling a gap in r²SCAN is usually too narrow, unless the bands are inverted, so it needn't be nearer the real one than the gap without."], "caution": "Some of these results are doubtful; see the notes after them.", "values": {"magnetic_order": "ferromagnetic", "kind_of_order_is_decided_in_this_method": false, "net_moment_μB_per_formula_unit": 5.0, "magnetisation_T": 0.39, "site_moments_μB": {"Am": 4.4, "O1": -0.09, "O2": -0.12}, "with_spin_orbit": {"sizes_of_spin_moments_μB": {"Am": 4.22}, "net_spin_moment_μB_per_formula_unit": 4.86}, "without_it_on_the_same_k_points": {"sizes_of_spin_moments_μB": {"Am": 4.4}, "net_spin_moment_μB_per_formula_unit": 5.0}, "list_of_orders": [{"order": "parallel spins", "energy_meV_per_magnetic_atom": 0}, {"order": "spins opposed in none of the Am–Am pairs at 3.46 Å and half at 7.04 Å", "energy_meV_per_magnetic_atom": 0.3}, {"order": "spins opposed in none of the Am–Am pairs at 3.46 Å and all at 7.04 Å", "energy_meV_per_magnetic_atom": 0.6}, {"order": "spins opposed in 1/4 of the Am–Am pairs at 3.46 Å and all at 7.04 Å", "energy_meV_per_magnetic_atom": 17.2}, {"order": "spins opposed in all of the Am–Am pairs at 3.46 Å and all at 7.04 Å", "energy_meV_per_magnetic_atom": 67}]}, "structure": {"cell": {"a": 11.812, "b": 7.652, "c": 6.603}, "sites": [["Fr", "8b", 0.1644, 0.1361, 0], ["Am", "4a", 0, 0.4314, 0.4582], ["O", "4a", 0, 0.1679, 0.4013], ["O", "8b", 0.1166, 0.4835, 0.7161]], "relaxed_in": "r²SCAN", "starting_structure": "a guess, made by putting other elements into another crystal's structure, with its cell estimated from like compounds, by learned potentials and a fit to DFT's volumes"}, "ground_state": {"method": "r²SCAN", "program": "dft", "energy_above_hull_meV_per_atom": 0}, "notes_on_the_results": {"notes": ["By their coarse meshes of k-points, the list's energies can be several meV off.", "The magnetic order is undecided, since the lowest states are too close to rank with confidence. One of them has opposed spins and no net moment, and the values are for another.", "This is the lowest state found from ten collinear starts. The list's distances and energies, per Am, are from rougher runs with fewer k-points, on the structure relaxed from parallel spins. With the full k-points, and relaxed only where that promised a gain, the best other state lies 0.3 meV per Am higher. The list leaves out further states, from +34 up."]}}